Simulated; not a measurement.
{"material": "a (001) superlattice of rutile TiO₂ and ZrO₂, with 1 and 3 planes of cations in turn, stress-free", "wanted": "its permittivity, soft modes and gap, as a capacitor's dielectric", "series": ["a (001) superlattice of rutile TiO₂ and another oxide, with 1 and 3 planes of cations in turn, stress-free: that oxide changes", "a (hkl) superlattice of rutile TiO₂ and ZrO₂, with 1 and 3 planes of cations in turn, stress-free: the layers' plane changes", "a (001) superlattice of rutile TiO₂ and ZrO₂, stress-free: the number of planes of each changes"], "method": "Plane-wave PAW DFT in VASP 6.6.1 (a patched build, r10 and r13), at 0 K and without spin, in a neutral periodic cell, Ti₂Zr₆O₁₆. It has a cutoff of 600 eV, mostly the GW potentials, a correction for Pulay stress, and 16 k-points, moved a quarter of a step off Γ. The learned potential PET-MAD searched for distortions from 34 shaken starts, and PBEsol relaxed its lowest minimum. Each functional relaxed the atoms and the lattice itself, and went on downhill wherever a vibration at Γ was unstable, alone or with a strain, whose stiffness was taken from the learned potential. So only distortions with this cell's period were tried. Force constants are by central differences: along all 69 directions in PBEsol, and along the soft and polar ones (13 in r²SCAN+rVV10 and 13 in the LDA) in the others, with PBEsol's between the rest. Optical permittivities and Born charges are by perturbation theory, which VASP doesn't have for meta-GGAs. So each permittivity that is labelled r²SCAN+rVV10 has that functional's structure and forces, but PBEsol's optical part and Born charges on that structure. For fields of 1 MV/cm, the atoms are relaxed at fixed strain under the field's forces on their zero-field Born charges, with the symmetry that the field leaves. Gaps are on a finer mesh through Γ. A hybrid's is for the r²SCAN+rVV10 structure, as PBEsol's gap there plus the hybrid's change from it on a coarse mesh. The dielectric-dependent hybrid is PBE0 with its share of exact exchange set to 1 over PBEsol's mean optical permittivity there. In the LDA the force constants and the relaxations in a field have a real-space grid twice as fine as the structure's, since the force on Zr is sensitive to it.", "definitions": "Permittivities are relative and at fixed strain, for one domain with classical ions at 0 K, and have no part from moving walls, hopping defects or carriers. a, b and c are the conventional axes of the ideal rutile structure, as this cell deforms them. Where it shears them, values along a, b and c are along the three perpendicular directions that lie nearest to them. A mean is a third of the trace. A numerical range is for every force constant being 0.1 eV/Å² stiffer or softer, and a permittivity is given as over a value where a direction that carries a dipole is too flat to resolve. The permittivity between two fields is the change in electric displacement over the change in field, each applied to the relaxed cell. An axis's soft mode is the lowest transverse vibration that gives at least a tenth of the ions' permittivity along it, or else the one that gives most. Where several give about a tenth, a slight change in the forces can change which that is. A negative frequency is an imaginary one. A polar distortion is one that allows a polarisation which the ions on their ideal sites wouldn't, and may be only a dopant's off-centring. Shifts are from the nearest ideal sites, less the anions' mean shift. Their polarisation has no part from the electrons, and includes that of the atoms that move around a dopant or vacancy, which isn't ferroelectricity. Space groups hold within 0.012 Å, and coordinations are Hoppe's effective ones. A cell's framework is the bonds of the cations on Ti's sites, up to 1.3 times each one's mean length. The cell counts as its phase while it keeps most of the ideal framework's bonds, gains few others, and keeps roughly its shape, so it may be tilted, distorted, or rebuilt around a dopant.", "known_errors": ["Against measurements, where the first method is judged by marks that were set beforehand. In these checks alone, a cell with any polar distortion counts as having a 1/ε of 0, since none of the measured crystals is ferroelectric.", "1/ε of rutile, anatase, SnO₂ and GeO₂ at room temperature, in r²SCAN+rVV10, PBEsol and the LDA: 7 values are off by a mean 27%, 31% and 21%, or with signs −23%, −31% and −19% (mark 20%). That misses.", "1/ε of rutile, titanates and BaZrO₃ under 50 K, in r²SCAN+rVV10, PBEsol and the LDA: 6 values are off by a mean 32%, 49% and 31%, or with signs −27%, −49% and −2.7% (mark 20%). That misses.", "1/ε between undoped oxides or their axes, in r²SCAN+rVV10, PBEsol and the LDA: 20 changes are off by 23%, 24% and 26% of their mean size (mark 50%); the sign is right in 20, 20 and 20 of 20 (mark 80%). That passes. Scored again afterwards, with each polar cell's own permittivity: 20 changes are off by 24%, 26% and 26% of their mean size; the sign is right in 20, 19 and 20 of 20.", "SrTiO₃'s permittivity between ±1 MV/cm at room temperature, from a fit that is probably extrapolated, and which of two directions in rutile a field lowers more, in r²SCAN+rVV10, PBEsol and the LDA: 1 value is off by 39%, 54% and 17%, or with signs 39%, 54% and 17% (mark 30%); the sign is right in 1, 1 and 1 of 1 (mark 100%). That misses.", "Undoped oxides' soft modes at room temperature, in r²SCAN+rVV10, PBEsol and the LDA: 11 values are off by a mean 17%, 27% and 15%, or with signs −14%, −27% and −9% (mark 15%). That misses.", "Undoped oxides' lattice constants at room temperature, in r²SCAN+rVV10, PBEsol and the LDA: 12 values are off by a mean 0.2%, 0.3% and 1.2%, or with signs −0.2%, −0.3% and −1.2% (mark 0.5%). That passes.", "Undoped oxides' optical permittivity, which for the first method is PBEsol's on its structure, in r²SCAN+rVV10, PBEsol and the LDA: 7 values are off by a mean 15%, 16% and 15%, or with signs 15%, 16% and 15% (mark 10%). That misses.", "Undoped oxides' gaps, mostly optical ones, in HSE06, the dielectric-dependent hybrid, r²SCAN+rVV10, PBEsol and the LDA: 18 values are off by a mean 8%, 6%, 29%, 42% and 40%, or with signs −2.6%, 3.0%, −29%, −42% and −40% (mark 10%); 11 changes are off by 38%, 20%, 38%, 48% and 43% of their mean size (mark 50%); the sign is right in 10, 11, 10, 9 and 10 of 11 (mark 80%). That passes.", "No superlattice has a check against measurements.", "Undoped rutile TiO₂ is much too soft here. Its permittivity in r²SCAN+rVV10 is about 270 along a and 440 along c, against a measured 90 and 167 at room temperature, and 115 and 251 at 4 K (Samara and Peercy). So it probably turns polar too readily with strain or dopants. In PBEsol even the stress-free crystal distorts, by its vibration at (½, ½, ¼), which the real one doesn't.", "A ferroelectric cell's permittivity is that of one frozen domain. So a dopant or strain that makes it more polar can lower it here, and yet raise it at room temperature, by bringing the Curie point nearer. No such permittivity has a check against measurements.", "A finer k-mesh moved a soft mode's force constant by up to 0.1 eV/Å² in rutile, anatase and SrTiO₃, which is about 3% of a permittivity of 100, and 30% of one of 1,000. Equivalent axes can differ by as much. Four cases were repeated whole on finer meshes, which moved their gaps by under 1%.", "In the first 63 repeats in Quantum ESPRESSO, with other potentials, PBEsol's 1/ε differed by a median 3%. Soft crystals differed more: KTaO₃'s permittivity was about 330 here and 2,500 there, and BaO's 109 and 75.", "The learned potential slightly favours polar forms. Of the first 135 cells that were searched again from another seed, two ended lower, by 1 and 4 meV per formula unit. "], "static_permittivity_normal_to_the_layers": {"r²SCAN+rVV10": 78.6, "PBEsol": 91.2, "LDA": 66.4}, "static_permittivity_along_a_b_c": {"r²SCAN+rVV10": [61.2, 61.2, 78.6], "PBEsol": [70.5, 70.5, 91.2], "LDA": [55.9, 55.9, 66.4]}, "mean_static_permittivity": {"r²SCAN+rVV10": 67.0, "PBEsol": 77.4, "LDA": 59.4}, "principal_static_permittivities": {"r²SCAN+rVV10": [59.9, 62.5, 78.6], "PBEsol": [69.2, 71.9, 91.2], "LDA": [55.1, 56.7, 66.4]}, "optical_permittivity_along_a_b_c": {"PBEsol on the r²SCAN+rVV10 structure": [5.51, 5.51, 6.22], "PBEsol": [5.49, 5.49, 6.21], "LDA": [5.5, 5.5, 6.2]}, "normal to the layers": {"static_permittivity's_numerical_range": {"r²SCAN+rVV10": [76.4, 81.0], "PBEsol": [88.2, 94.6], "LDA": [64.9, 67.9]}, "permittivity_between_fields_of_±1_MV_per_cm": {"r²SCAN+rVV10": 76.3, "PBEsol": 87.3, "LDA": 64.8}, "polarisation_gained_in_each_field_uC_per_cm2": {"r²SCAN+rVV10": [6.67, 6.67], "PBEsol": [7.65, 7.65], "LDA": [5.65, 5.65]}, "energy_stored_in_each_field_J_per_cm3": {"r²SCAN+rVV10": [3.26, 3.26], "PBEsol": [3.73, 3.73], "LDA": [2.78, 2.78]}}, "soft_mode_along_a_b_c_per_cm": {"r²SCAN+rVV10": [162, 162, 99], "PBEsol": [152, 152, 92], "LDA": [161, 161, 104]}, "its_share_of_the_ions'_permittivity": {"r²SCAN+rVV10": [0.4, 0.4, 0.42], "PBEsol": [0.39, 0.39, 0.47], "LDA": [0.41, 0.41, 0.33]}, "the_cell's_lowest_and_highest_optical_vibration_per_cm": {"PBEsol": [51, 776]}, "gap_eV": {"r²SCAN+rVV10": 3.02, "PBEsol": 2.61, "LDA": 2.62, "HSE06": 4.28, "dielectric-dependent hybrid": 4.28}, "dielectric-dependent_hybrid's_share_of_exact_exchange": 0.174, "space_group": {"r²SCAN+rVV10": "Cmmm", "PBEsol": "Cmmm", "LDA": "Cmmm"}, "a_b_c_A": {"r²SCAN+rVV10": [4.785, 4.785, 3.185], "PBEsol": [4.785, 4.785, 3.171], "LDA": [4.748, 4.748, 3.154]}, "angles_deg": {"r²SCAN+rVV10": [90.0, 90.0, 90.2], "PBEsol": [90.0, 90.0, 90.1], "LDA": [90.0, 90.0, 90.1]}, "volume_per_formula_unit_A3": {"r²SCAN+rVV10": 36.47, "PBEsol": 36.31, "LDA": 35.55}, "mean_polar_shift_of_Ti_along_a_b_c_A": {"r²SCAN+rVV10": [0.0, 0.0, 0.0], "PBEsol": [0.0, 0.0, 0.0], "LDA": [0.0, 0.0, 0.0]}, "what_explains_them_in_r²SCAN+rVV10": {"by_element": {"Zr": {"mean_bond_A": 2.095, "shortest_bond_A": 2.068, "coordination": 6.0, "largest_shift_A": 0.03, "mean_PBEsol_born_charge_along_a_b_c_e": [5.72, 5.72, 6.72]}, "Ti": {"mean_bond_A": 1.982, "shortest_bond_A": 1.979, "coordination": 6.0, "largest_shift_A": 0.0, "mean_PBEsol_born_charge_along_a_b_c_e": [6.01, 6.01, 6.76]}, "O": {"largest_shift_A": 0.1, "mean_PBEsol_born_charge_along_a_b_c_e": [-2.9, -2.9, -3.36]}}, "framework's_bonds": {"ideal": 48, "lost": 0, "new": 0}, "valence_edge": {"over_the_mean_potential_at_the_oxygen_cores_eV": 122.33, "elements'_shares": {"O": 1.0}}, "conduction_edge": {"over_the_mean_potential_at_the_oxygen_cores_eV": 125.35, "elements'_shares": {"Ti": 0.75, "Zr": 0.19, "O": 0.06}}}, "changes": {"from": "rutile TiO₂, stress-free", "1000 over the mean static permittivity": {"r²SCAN+rVV10": 11.8, "PBEsol": 10.8, "LDA": 12.7, "methods_agree_on_the_sign": "yes"}, "the gap, in eV": {"r²SCAN+rVV10": 0.81, "PBEsol": 0.74, "LDA": 0.78, "HSE06": 0.88, "dielectric-dependent hybrid": 1.28, "methods_agree_on_the_sign": "yes"}}, "r²SCAN+rVV10_structure": {"cell_A": [[4.779, 4.779, 0.0], [4.792, -4.792, 0.0], [-4.785, 0.007, -6.37]], "fractional_positions": {"Zr": "0.3776 0.8776 0.7551; 0.1224 0.6224 0.2449; 0.8776 0.3776 0.7551; 0.2500 0.2500 0.5000; 0.6224 0.1224 0.2449; 0.7500 0.7500 0.5000", "Ti": "0.0000 0.0000 0.0000; 0.5000 0.5000 0.0000", "O": "0.3819 0.1922 0.7638; 0.3819 0.5716 0.7638; 0.0560 0.7500 0.5000; 0.4440 0.7500 0.5000; 0.1181 0.3078 0.2362; 0.1181 0.9284 0.2362; 0.2057 0.5000 0.0000; 0.8819 0.0716 0.7638; 0.8819 0.6922 0.7638; 0.5560 0.2500 0.5000; 0.9440 0.2500 0.5000; 0.6181 0.4284 0.2362; 0.2943 0.0000 0.0000; 0.7057 0.0000 0.0000; 0.6181 0.8078 0.2362; 0.7943 0.5000 0.0000"}}, "run_times": ["a search with the learned potential PET-MAD (24 atoms): 70 s on 16 vCPUs (AMD EPYC).", "PBEsol relaxation in VASP, 2 runs (24 atoms): 247 to 332 s each on 16 vCPUs (AMD EPYC).", "PBEsol forces on displaced atoms in VASP, 2 runs (24 atoms): 1,048 to 1,187 s each on 16 vCPUs (AMD EPYC).", "r²SCAN+rVV10 relaxation in VASP (24 atoms): 860 s on 16 vCPUs (AMD EPYC).", "PBEsol permittivity and Born charges by perturbation theory in VASP, 2 runs (24 atoms): 1,275 to 1,645 s each on 16 vCPUs (AMD EPYC).", "r²SCAN+rVV10 forces on displaced atoms in VASP, 3 runs (24 atoms): 734 to 1,125 s each on 16 vCPUs (AMD EPYC, Intel Xeon).", "LDA relaxation in VASP (24 atoms): 495 s on 16 vCPUs (AMD EPYC).", "LDA forces on displaced atoms in VASP, 2 runs (24 atoms): 859 to 979 s each on 16 vCPUs (AMD EPYC).", "r²SCAN+rVV10 relaxation under constant forces in VASP (24 atoms): 1,172 s on 16 vCPUs (AMD EPYC).", "r²SCAN+rVV10 levels on a fine mesh in VASP (24 atoms): 427 s on 16 vCPUs (Intel Xeon).", "PBEsol relaxation under constant forces in VASP (24 atoms): 222 s on 16 vCPUs (Intel Xeon).", "PBEsol levels on a fine mesh in VASP, 2 runs (24 atoms): 327 to 340 s each on 16 vCPUs (AMD EPYC).", "LDA permittivity and Born charges by perturbation theory in VASP (24 atoms): 1,176 s on 16 vCPUs (AMD EPYC).", "LDA relaxation under constant forces in VASP (24 atoms): 360 s on 16 vCPUs (AMD EPYC).", "LDA levels on a fine mesh in VASP (24 atoms): 252 s on 16 vCPUs (AMD EPYC).", "HSE06 single point in VASP (24 atoms): 617 s on 32 vCPUs (Intel Xeon).", "dielectric-dependent hybrid single point in VASP (24 atoms): 692 s on 32 vCPUs (AMD EPYC)."]}